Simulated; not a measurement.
{"formula": "MoCr2Pt8", "space_group": "C2/m", "property": "Bader charges", "method": {"name": "r²SCAN, with Bader's analysis of the density", "program": "our DFT code", "known_error": "In our tests on over 100 crystals, our DFT code's and VASP's mean charges of an element differed by 0.01 e in the median, and by about 0.3 e at most, in perchlorates, where our DFT code's match a calculation with all the electrons."}, "notes": ["Sites are numbered by element in the order of the structure's list, and are given only where an element's atoms differ by 0.05 e or more.", "A Bader charge is not an oxidation state: in a salt it's usually smaller, and in an alloy it also counts how the atoms share the space.", "Our own script averages the atoms' charges, and gives any maximum of the density on a bond between two like atoms of a non-metal or metalloid to those atoms.", "Electrons between the atoms, as in an electride, count as an atom's unless the density has a maximum there.", "The values leave out spin–orbit coupling.", "The remaining notes are on the crystal's structure and ground state.", "r²SCAN puts the magnetic metals Cr, Fe and Co too low in energy beside many of their compounds, so one that has been made can seem unstable, most of all where that element is among its competing phases.", "r²SCAN can give a metal moments that are too large, or that the real one lacks, and can choose the wrong order."], "structure": {"cell": {"a": 14.026, "b": 3.927, "c": 6.222, "beta": 106.1}, "sites": [["Mo", "2a", 0, 0, 0], ["Cr", "4i", 0.2781, 0, 0.3647], ["Pt", "4i", 0.0968, 0, 0.4468], ["Pt", "4i", 0.1823, 0, 0.9181], ["Pt", "4i", 0.3639, 0, 0.8152], ["Pt", "4i", 0.4529, 0, 0.2712]], "relaxed_in": "r²SCAN", "starting_structure": "a calculated one from the Alexandria database"}, "values": {"mean_charges_e": {"Mo": 1.3, "Cr": 1.1, "Pt": -0.44}, "charges_of_unlike_sites_e": {"Pt1": -0.5, "Pt2": -0.4, "Pt3": -0.49, "Pt4": -0.35}, "mean_basin_volumes_Å3": {"Mo": 12.1, "Cr": 9.8, "Pt": 16.6}}, "ground_state": {"method": "r²SCAN", "program": "our DFT code", "energy_above_hull_meV_per_atom": 40, "magnetic_order": "antiferromagnetic"}, "run_times": {"this_property": ["Our DFT code, r²SCAN single point with Bader charges (11 atoms, 588 k-points, spin-polarised): 92 s on 16 vCPUs (AMD EPYC)."]}}